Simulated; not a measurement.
{"formula": "MgWO4", "space_group": "P2/c", "property": "point defect", "of": {"defect": "O vacancy", "site": ["O", "4g", 0.284, 0.3926, 0.0633]}, "method": {"name": "DD-RSH-CAM supercell at one k-point, with the atoms held where r²SCAN left them after a search in PBEsol, and corrected for its size", "program": "VASP 6.6.1, with our DFT code for the band gap and the permittivities, and pydefect 0.10.1 for the correction", "known_error": "Seven anion vacancies' levels were 0.2 eV from measured ones on average."}, "notes": ["The remaining notes are on the crystal's structure and ground state.", "In a wide-gap oxide of Ti, V, Nb, Ta, Mo or W, the gap in r²SCAN is typically 0 to 15% below the measured edge of absorption, by our tests."], "caution": "Some of these results are doubtful; see the notes after them.", "structure": {"cell": {"a": 4.685, "b": 5.687, "c": 4.923, "beta": 90.5}, "sites": [["Mg", "2e", 0, 0.1713, 0.25], ["W", "2f", 0.5, 0.6827, 0.25], ["O", "4g", 0.243, 0.1229, 0.5995], ["O", "4g", 0.284, 0.3926, 0.0633]], "relaxed_in": "r²SCAN", "starting_structure": "a measured one from the Crystallography Open Database"}, "values": {"host_band_gap_eV": 6.16, "stable_charges": [2, 1, 0], "further_charges_may_be_stable": true, "transition_levels": [{"charges": "+2/+1", "above_valence_band_eV": 3.96, "below_conduction_band_eV": 2.2}, {"charges": "+1/0", "above_valence_band_eV": 4.57, "below_conduction_band_eV": 1.59}]}, "ground_state": {"method": "r²SCAN", "program": "our DFT code", "energy_above_hull_meV_per_atom": 0, "magnetic_order": "none"}, "notes_on_the_results": {"notes": ["Charges from +2 to 0 were calculated, in a supercell of 96 atoms whose images lie 11.0 Å apart. There, at one mean-value k-point, away from Γ, VASP relaxed seven defect structures with PBEsol, and then, with r²SCAN, the best at each charge that the defect held. A relaxation stops, often at its first step in the second functional, once it is predicted to gain under 4 meV more in the first or 8 meV in the second, and that gain is counted. One that runs out of steps may have up to 50 meV left. The size correction (after Kumagai and Oba) uses a static permittivity of 10.9 to 18.2 by axis. Of two sites it is on the one that is lowest at a charge of +2, by 0.09 eV in PBEsol. Its other charges were started only there, and on another site its levels may differ.", "VASP then ran DD-RSH-CAM on three of the defect's structures and on the perfect cell, with the atoms held. Those are the states that were stable in r²SCAN or might become so, and the hybrid hasn't tested any other charge. The valence-band top is the perfect cell's highest level, moved by r²SCAN's step from its k-point to the true top, and the gap of 6.2 eV is DD-RSH-CAM's by our DFT code. These values leave out spin–orbit coupling, which narrows the ground state's gap by 0.02 eV. DD-RSH-CAM's share of exact exchange falls from 100% at short range to 24% at long range, which is the inverse of the crystal's electronic permittivity, and is half way between at 0.3 Å. Where a band edge is made of d levels whose shell isn't full, DD-RSH-CAM's gap can be far too wide: by 1 to 3 eV in the monoxides from MnO to NiO (Liu et al., 2020, J. Phys.: Condens. Matter 32, 015502). In our tests it is 0.7 eV too wide in TiO₂, whose shell is empty, and in LiCoO₂, whose cobalt has no moment, it is 6.5 eV where HSE06 gives 4.2.", "As the Fermi level rises through the gap, the defect's charge goes from +2 to +1, then 0. (+2/+1) lies 3.96 eV above the valence-band top and 2.20 eV below the conduction-band bottom. (+1/0) lies 4.57 eV above the valence-band top and 1.59 eV below the conduction-band bottom. No negative state was found to be stable in the gap.", "Counting from the valence-band top, the study from r²SCAN's energies, in HSE06's gap of 4.8 eV, has (+2/+1) at 3.12 eV; (+1/0) at 3.59 eV. That puts (+2/+1) 1.73 eV and (+1/0) 1.25 eV below HSE06's conduction-band bottom.", "At a charge of +2, its 2 nearest W (at first 1.90 to 2.14 Å away) move about 0.25 Å outwards, and its nearest Mg (at first 2.05 Å away) moves about 0.3 Å outwards. At a charge of +1, with one unpaired electron and 76% of the atoms' spin on one W, its 2 nearest W (at first 1.90 to 2.14 Å away) move about 0.15 Å outwards, and its nearest Mg (at first 2.05 Å away) moves about 0.25 Å outwards. At a charge of 0, its 2 nearest W (at first 1.90 to 2.14 Å away) move by under 0.05 Å on average, and its nearest Mg (at first 2.05 Å away) moves about 0.1 Å outwards.", "At a charge of +1, DD-RSH-CAM leaves a force of 0.9 eV/Å, net of any in the perfect cell, on an atom, so that state might gain up to some tenths of an eV by relaxing.", "No run was made at a negative charge, since the search stops where PBEsol shows no level of the defect's own for more electrons, so such a state isn't ruled out.", "The remaining notes are on the crystal's structure and ground state.", "Only estimates put some other structures of this formula higher, so one may still be lower. They rest partly on a stored DFT result in our DFT code's r²SCAN, and partly on a structure that a learned potential relaxed, and DFT didn't."]}, "run_times": {"this_property": ["Our DFT code, r²SCAN DFPT permittivity and Born charges with their ground state (12 atoms, 72 k-points, further k-points of its own for the field's response): 17 s on 4 vCPUs (Intel Xeon 6975P-C).", "Our DFT code, RPA@r²SCAN dielectric matrix at one q-point with its ground state (12 atoms, 4 k-points, 1,177 empty bands, 150 eV screening cutoff): 17 s on 16 vCPUs (AMD EPYC).", "Our DFT code, DD-RSH-CAM single point (12 atoms, 48 k-points): 25 s on 16 vCPUs (AMD EPYC).", "Our DFT code, DD-RSH-CAM's screened stand-in single point with band energies (12 atoms, 48 k-points, bands at 4 k-points): 41 s on 16 vCPUs (AMD EPYC).", "Our DFT code, r²SCAN single point (12 atoms, 72 k-points): 5 s on 4 vCPUs (AMD EPYC).", "Our DFT code, HSE06 single point with band energies (12 atoms, 48 k-points, bands at 4 k-points): 36 s on 16 vCPUs (AMD EPYC).", "Our DFT code, r²SCAN single point with band energies (12 atoms, 160 k-points, bands at 4 k-points): 8 s on 4 vCPUs (AMD EPYC).", "Our DFT code, r²SCAN DFPT Γ-point phonons, permittivity and Born charges with their ground state (12 atoms, 72 k-points, further k-points of its own for the field's response): 18 s on 16 vCPUs (AMD EPYC).", "pydefect, finite-size charge corrections, 9 runs: 2 s each on 4 vCPUs, summing to 18 s.", "Its runs, timed or not, include those on the perfect crystal, and the semilocal search for the defect's structures."]}}